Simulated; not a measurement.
{"formula": "AgMo2O2(PO4)(P2O7)", "space_group": "P2_1/c", "property": "effective masses", "method": {"name": "r²SCAN+U without spin–orbit coupling or phonons, as the bare bands' conductivity masses, averaged over each edge's carriers at 300 K", "program": "The DFT code and BoltzTraP2 26.3.1"}, "notes": ["A carrier's mass is the harmonic mean over directions.", "The distance to the next band is the least at one k-point, among the states within 0.1 eV of the edge.", "A density-of-states mass is that of one band with both spins which would hold as many carriers.", "The moments are held in their order, which a real crystal may have lost at 300 K. Another order, even of nearly the same energy, can halve or double a heavy mass.", "Values are capped at 50 mₑ. A heavier mass is only rough, and the interpolation's noise can make it far too light.", "These masses can depend strongly on the U, and with the same U two codes differed by a quarter in one of our tests. Real carriers in such a crystal may hop as small polarons, which are left out.", "Coordinates of k are in the reciprocal axes of the conventional cell.", "The remaining notes are on the crystal's structure and ground state.", "The gap in r²SCAN+U may be too narrow, but a U on Mo or W can also open a gap in a crystal that is really a metal.", "r²SCAN+U can choose the wrong magnetic order, or give one to a crystal that really has none.", "A U can give moments to a compound with one d electron that really has none, as it does the metal SrVO₃, and VO₂, whose ions really pair."], "caution": "Some of these results are doubtful; see the notes after them.", "structure": {"cell": {"a": 6.398, "b": 22.348, "c": 8.688, "beta": 126.24}, "sites": [["Ag", "4e", 0.0406, 0.1303, 0.2008], ["Mo", "4e", 0.255, 0.7091, 0.0376], ["Mo", "4e", 0.4464, 0.0635, 0.7201], ["P", "4e", 0.0209, 0.0993, 0.799], ["P", "4e", 0.3557, 0.2041, 0.5863], ["P", "4e", 0.4674, 0.5831, 0.3462], ["O", "4e", 0.0608, 0.21, 0.4599], ["O", "4e", 0.0596, 0.6602, 0.7935], ["O", "4e", 0.1341, 0.0581, 0.7264], ["O", "4e", 0.1861, 0.5666, 0.7002], ["O", "4e", 0.1925, 0.7224, 0.4424], ["O", "4e", 0.2464, 0.1132, 0.0192], ["O", "4e", 0.2799, 0.06, 0.4826], ["O", "4e", 0.3159, 0.6243, 0.1774], ["O", "4e", 0.3635, 0.5783, 0.4642], ["O", "4e", 0.4204, 0.1894, 0.4438], ["O", "4e", 0.445, 0.1534, 0.7317], ["O", "4e", 0.484, 0.0231, 0.2092], ["O", "4e", 0.4932, 0.2381, 0.1903]], "relaxed_in": "r²SCAN+U (U = 2.7 eV on Mo)", "starting_structure": "a measured one from the Crystallography Open Database"}, "values": {"electron_mass_mₑ": 6.2, "electron_masses_by_direction_mₑ": {"along a": 2.2, "normal to the ab plane": 42, "along b": "over 50"}, "electron_density_of_states_mass_mₑ": 6.5, "effective_density_of_conduction_states_at_300_K_per_cm3": 4.2e+20, "conduction_bottom_at": "near k = (0.5, 0.05, −0.34)", "distance_to_the_next_conduction_band_of_its_spin_eV": 0.0, "distance_to_the_conduction_bottom_of_the_other_spin_eV": 0.1, "hole_mass_mₑ": 3.7, "hole_masses_by_direction_mₑ": {"at 5° from a": 1.4, "at 5° from the normal to the ab plane": 9.6, "along b": "over 50"}, "hole_density_of_states_mass_mₑ": 3.6, "effective_density_of_valence_states_at_300_K_per_cm3": 1.7e+20, "valence_top_at": "Γ", "distance_to_the_next_valence_band_of_its_spin_eV": 0.0, "distance_to_the_valence_top_of_the_other_spin_eV": 0.32}, "ground_state": {"method": "r²SCAN+U", "program": "dft", "energy_above_hull_meV_per_atom": 0, "magnetic_order": "ferrimagnetic"}, "notes_on_the_results": {"notes": ["Electrons, whose edge lies at a point near k = (0.5, 0.05, −0.34): 2.18 mₑ along a, 41.5 normal to the ab plane and 840 along b, with a harmonic mean of 6.20. Their density-of-states mass, that of one band with both spins which would hold as many carriers as all their valleys do, is 6.52 mₑ. At the edge's own wavevector, the next band of its spin lies 0.01 eV higher. Among the states within 0.1 eV of the edge, that vertical distance falls to zero. The other spin's edge lies about 0.10 eV higher.", "Holes, whose edge lies at Γ: 1.40 mₑ at 5° from a, 9.56 at 5° from the normal to the ab plane and 1400 along b, with a harmonic mean of 3.66. Their density-of-states mass, that of one band with both spins which would hold as many carriers as all their valleys do, is 3.56 mₑ. Two bands of one spin meet at the edge. The other spin's edge lies about 0.32 eV lower.", "The remaining notes are on the crystal's structure and ground state.", "Its opposed Mo moments are equal, as in an antiferromagnet, and it counts as ferrimagnetic only because no symmetry relates their sites."], "on_the_method": {"known_error": "We have no test on magnets or on bands as narrow as its electrons' and holes', whose masses depend strongly on the functional and the U, and whose real carriers often hop as small polarons."}}, "run_times": {"this_property": ["r²SCAN+U single point with band energies, 8 runs (76 atoms, 40 k-points, spin-polarised): from 91 s (bands at 1 k-point) to 8.2 min (bands at 176 k-points) on 16 vCPUs (AMD EPYC), summing to 42 min.", "BoltzTraP2, band interpolation and Boltzmann transport (76 atoms, 27 bands, 180 irreducible k-points): 6 s on 4 vCPUs (AMD EPYC).", "Together these used 11 vCPU-hours."]}}